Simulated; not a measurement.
{"formula": "Sr11Cd6Sb12", "space_group": "C2/m", "property": "band gap under pressure", "method": {"name": "r²SCAN+rVV10, from cells of slightly less and more volume with the shape and atoms relaxed, at 0 K", "program": "dft", "known_error": "In our tests of r²SCAN on nine mostly stiff crystals without moments, the gap's dE/d ln V was on average 1.0 eV from the measured one and its dE/dP 7 meV per GPa, though a soft crystal's error per GPa can be many times that."}, "notes": ["The slopes leave out spin–orbit coupling, which can change them.", "The remaining notes are on the crystal's structure and ground state.", "Without spin–orbit coupling, a narrow gap in r²SCAN+rVV10 of a compound of Sb, Te, Hg or Tl can be too wide as well as too narrow.", "With spin–orbit coupling a gap in r²SCAN+rVV10 is usually too narrow, so it needn't be nearer the real one than the gap without."], "caution": "The crystal's structure or ground state is in some doubt; see the notes after the results.", "structure": {"cell": {"a": 32.944, "b": 4.776, "c": 12.617, "beta": 109.83}, "sites": [["Sr", "2a", 0, 0, 0], ["Sr", "4i", 0.0189, 0, 0.681], ["Sr", "4i", 0.1138, 0, 0.5062], ["Sr", "4i", 0.1261, 0, 0.0163], ["Sr", "4i", 0.2, 0, 0.343], ["Sr", "4i", 0.2785, 0, 0.1328], ["Cd", "4i", 0.2188, 0, 0.6677], ["Cd", "4i", 0.3998, 0, 0.255], ["Cd", "4i", 0.4527, 0, 0.7547], ["Sb", "4i", 0.0894, 0, 0.2329], ["Sb", "4i", 0.1495, 0, 0.7833], ["Sb", "4i", 0.2951, 0, 0.8646], ["Sb", "4i", 0.3088, 0, 0.4685], ["Sb", "4i", 0.4536, 0, 0.1161], ["Sb", "4i", 0.457, 0, 0.499]], "relaxed_in": "r²SCAN+rVV10", "starting_structure": "a measured one from the Crystallography Open Database"}, "values": {"gap_slope_with_pressure_meV_per_GPa": -36.5, "gap_slope_with_log_volume_eV": 1.42, "least_direct_gap_slope_with_log_volume_eV": 1.18, "hydrostatic_bulk_modulus_GPa": 38.9}, "ground_state": {"method": "r²SCAN+rVV10", "program": "dft", "energy_above_hull_meV_per_atom": 0, "band_gap_eV": 0.53, "band_gap_with_spin_orbit_eV": 0.41, "magnetic_order": "none"}, "notes_on_the_results": {"notes": ["With 2% less and more volume (steps of 0.02 in ln V), and the shape and atoms relaxed, the pressure changes by +0.81 and −0.74 GPa, which is a bulk modulus of 38.9 GPa. Each 1% of volume changes a by 0.34%, b by 0.26% and c by 0.39%, and the angles too.", "The r²SCAN+rVV10 gap changes by −29 meV when squeezed and by +27 meV when stretched, so dE/d ln V is 1.42 eV and dE/dP is −36.5 meV per GPa.", "The least direct gap changes by −26 meV when squeezed and by +21 meV when stretched, so its dE/d ln V is 1.18 eV and its dE/dP is −30.4 meV per GPa.", "The remaining notes are on the crystal's structure and ground state.", "The ground state's band edges weren't searched for again with spin–orbit coupling, so its gap with that may be too wide."]}, "run_times": {"this_property": ["r²SCAN+rVV10 relaxation in a fixed cell, 7 runs (29 atoms, 48 k-points): from 65 s (3 steps) to 2.4 min (5 steps) on 16 vCPUs (Intel Xeon), summing to 13 min.", "r²SCAN+rVV10 single point with band energies, 3 runs (29 atoms, 40 k-points, bands at 22 k-points): 43 to 50 s each on 16 vCPUs (Intel Xeon), summing to 2.3 min.", "Together these used 4.1 vCPU-hours."]}}